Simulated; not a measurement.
{"formula": "AgCrTiS4", "space_group": "P2/m", "property": "relaxed structure and formation energy", "method": {"name": "r²SCAN", "program": "dft", "known_error": "On compounds other than oxides and halides in our tests, it missed measured formation enthalpies by 0.06 eV per atom and volumes by 1.6% on average. Its competing phases and elements may have used any of our builds. Put on one zero, their energies agreed within 0.13 meV per atom in nine of ten, but about one magnetic run in fifty ended in another state."}, "notes": ["A learned potential took the relaxation's first steps, and DFT finished it. No distortion of lower symmetry was looked for, except any that an order of spins or orbitals brings, so the crystal may be unstable against one.", "The hull is built from a list of measured and predicted phases of these elements, in the same method. Most of those were relaxed by a learned potential and then loosely by DFT, which in a few left the potential's cell as it was.", "In our tests the cohesive energies of 22 transition metals missed by 0.4 eV per atom on average, and a compound carries its elements' errors in proportion.", "A label such as Ag1 counts that element's sites, in the structure's order.", "The formation energy is relative to fcc Ag, antiferromagnetic bcc Cr, ω-Ti (lower in r²SCAN than its usual form) and orthorhombic S₈.", "Its gap is called direct or indirect in the zone of the magnetic cell, which is twice as large as the crystal's primitive cell and folds its bands.", "r²SCAN can choose the wrong magnetic order, or give one to a crystal that really has none."], "caution": "Some of these results are doubtful; see the notes after them.", "values": {"formation_energy_eV_per_atom": -1.053, "energy_above_hull_meV_per_atom": 14, "cohesive_energy_eV_per_atom": 4.32, "band_gap_eV": 0.46, "gap_is_direct": false, "least_direct_gap_eV": 0.49, "density_g_per_cm3": 4.21, "volume_Å3_per_atom": 18.93, "magnetic_order": "antiferromagnetic", "kind_of_order_is_decided_in_this_method": true, "net_moment_μB_per_formula_unit": 0.0, "dimensions_of_bonding": 3, "is_polar": false, "nearest_neighbours_Å": {"Ti–S": 2.36, "Cr–S": 2.4, "Ag–S": 2.67}, "neighbours": {"Ag1": "6 S (2 at 2.68 and 4 at 2.73 Å) [AgS₆ octahedron, angles 79 to 101°]", "Ag2": "6 S (2 at 2.67 and 4 at 2.75 Å) and 2 Ti at 3.22 Å [AgS₆ octahedron, angles 79 to 101°]", "Cr": "6 S at 2.40 to 2.44 Å [CrS₆ octahedron, angles 86 to 92°]", "Ti": "6 S at 2.36 to 2.50 Å and 1 Ag at 3.22 Å [TiS₆ octahedron, angles 83 to 95°]", "S1": "1 Cr at 2.40 Å, 2 Ti at 2.49 Å and 2 Ag at 2.75 Å", "S2": "2 Ti at 2.40 Å, 1 Cr at 2.44 Å and 1 Ag at 2.68 Å", "S3": "2 Cr at 2.42 Å, 1 Ti at 2.50 Å and 2 Ag at 2.73 Å", "S4": "1 Ti at 2.36 Å, 2 Cr at 2.41 Å and 1 Ag at 2.67 Å"}, "shortest_distances_of_other_pairs_Å": {"Ag–Cr": 3.21, "Cr–Ti": 3.29, "Ag–Ag": 3.48, "Cr–Cr": 3.48, "Ti–Ti": 3.48}, "lowest_mixture_of_other_formulas": [{"formula": "AgCrS2", "space_group": "R-3m", "share_of_atoms": 0.571, "formation_energy_eV_per_atom": -0.744, "structure_is_by_analogy": true}, {"formula": "TiS2", "space_group": "P-3m1", "share_of_atoms": 0.429, "formation_energy_eV_per_atom": -1.498, "structure_is_from": "the Materials Project"}], "energy_above_that_mixture_meV_per_atom": 14}, "structure": {"cell": {"a": 5.983, "b": 3.485, "c": 12.71, "beta": 90.47}, "sites": [["Ag", "1a", 0, 0, 0], ["Ag", "1h", 0.5, 0.5, 0.5], ["Cr", "2m", 0.013, 0, 0.7478], ["Ti", "2n", 0.4803, 0.5, 0.7528], ["S", "2m", 0.3282, 0, 0.3531], ["S", "2m", 0.3395, 0, 0.8642], ["S", "2n", 0.1575, 0.5, 0.1484], ["S", "2n", 0.1666, 0.5, 0.6387]], "relaxed_in": "r²SCAN", "before_relaxation": {"source": "a calculated one from the Materials Project", "space_group": "P2/m", "cell": {"a": 5.958, "b": 3.484, "c": 12.819, "beta": 90.97}, "sites": [["Ag", "1a", 0, 0, 0], ["Ag", "1h", 0.5, 0.5, 0.5], ["Cr", "2m", 0.0174, 0, 0.7477], ["Ti", "2n", 0.4705, 0.5, 0.7507], ["S", "2m", 0.3295, 0, 0.3518], ["S", "2m", 0.3406, 0, 0.8646], ["S", "2n", 0.1552, 0.5, 0.1516], ["S", "2n", 0.1579, 0.5, 0.636]]}}, "notes_on_the_results": {"notes": ["Through its 6 S, Ag1 shares faces with 2 Cr, edges with 2 Ag, and corners with 4 Cr and 8 Ti. Through its 6 S, Ag2 shares faces with 2 Ti, edges with 2 Ag, and corners with 8 Cr and 4 Ti. Through its 6 S, Cr shares a face with 1 Ag, edges with 2 Cr and 4 Ti, and corners with 6 Ag. Through its 6 S, Ti shares a face with 1 Ag, edges with 4 Cr and 2 Ti, and corners with 6 Ag.", "Another structure of this formula, one from the Materials Project in space group I2_12_12_1, lies 10 meV per atom below the crystal. That structure has a formation energy of −1.063 eV per atom and 19.2 Å³ per atom, and is listed with 14 atoms in its primitive cell. On its own mesh of k-points, that structure's gap is 0.1 eV in r²SCAN (a full calculation may find another magnetic order, and a gap that differs by about 1 eV).", "The AgCrS₂ in the mixture lies 14 meV per atom below a measured form, which is in space group R3m (COD 1534298).", "Without a U, the gap in r²SCAN of a compound with moments on an open d shell can be several times too narrow."]}, "run_times": {"relaxation_and_ground_state": ["The learned potential PET-OMat, first guess at the structure, which DFT may not use (14 atoms): 9 s on 4 vCPUs (Intel Xeon).", "r²SCAN single point, 7 runs (14 atoms): from 9 s to 19 s (both of those: 48 k-points, spin-polarised, light settings) on 4 vCPUs (AMD EPYC), summing to 91 s.", "r²SCAN single point, 19 runs (spin-polarised): from 10 s (28 atoms, 24 k-points, light settings) to 29 s (28 atoms, 84 k-points) on 16 vCPUs, summing to 4.3 min.", "r²SCAN relaxation (14 atoms, 84 k-points, spin-polarised, 7 steps): 20 s on 16 vCPUs (AMD EPYC).", "r²SCAN single point with band energies, 2 runs (28 atoms, 84 k-points, spin-polarised): 40 s (bands at 21 k-points) and 67 s (bands at 97 k-points) on 16 vCPUs (AMD EPYC).", "Together these used 1.8 vCPU-hours."]}}